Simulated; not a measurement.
{"formula": "Tl2TiTe3O12", "space_group": "C2", "property": "spin–orbit splittings at the band edges", "method": {"name": "r²SCAN with spin–orbit coupling", "program": "dft", "known_error": "In our tests on 11 semiconductors with no atom heavier than tellurium, r²SCAN's split-off energies were typically 5% under the measured ones (in Carrier and Wei, arXiv:cond-mat/0403409), while its gaps are usually too narrow, and its spin splittings have had only one test against measurement (Sakano et al., arXiv:1205.3005)."}, "notes": ["The bands, and so the gap, were made self-consistent with spin–orbit coupling, with no atom moved.", "Coordinates of k are in the reciprocal axes of the conventional cell.", "The remaining notes are on the crystal's structure and ground state.", "The gap in r²SCAN is typically 20 to 30% too narrow, by our tests."], "values": {"r²SCAN_gap_without_the_coupling_eV": 2.43, "r²SCAN_gap_with_the_coupling_eV": 2.43, "valence_top_at": "near k = (1, 0.25, −0.38)", "conduction_bottom_at": "Γ", "valence_spin_splitting_meV": 0, "conduction_spin_splitting_meV": 0, "conduction_spin_splitting_coefficient_α_eV_Å": "under 0.05"}, "structure": {"cell": {"a": 12.355, "b": 7.175, "c": 7.143, "beta": 124.97}, "sites": [["Tl", "4c", 0.1359, 0, 0.3641], ["Ti", "2a", 0, 0.5023, 0], ["Te", "2b", 0, 0.5026, 0.5], ["Te", "4c", 0.25, 0.7527, 0.0001], ["O", "4c", 0.0657, 0.5029, 0.3203], ["O", "4c", 0.1271, 0.6994, 0.6762], ["O", "4c", 0.1272, 0.3061, 0.6762], ["O", "4c", 0.1272, 0.6958, 0.0657], ["O", "4c", 0.1274, 0.3098, 0.0657], ["O", "4c", 0.1762, 0.0027, 0.9306]], "relaxed_in": "r²SCAN", "starting_structure": "a calculated one from the Materials Project"}, "ground_state": {"method": "r²SCAN", "program": "dft", "energy_above_hull_meV_per_atom": 0, "magnetic_order": "none"}, "notes_on_the_results": {"notes": ["Without the coupling, neither edge is a threefold level that lies clear of the other bands, so no split-off energy is given.", "Spins at the valence edge: the band's two branches lie within 1 meV of each other. The edge is a valley away from the k-points at which time reversal makes them meet, so it has no linear coefficient.", "Spins at the conduction edge: the band's two branches lie within 1 meV of each other. Near Γ they have no splitting that is linear in k, or one with a coefficient under 0.05 eV Å.", "The remaining notes are on the crystal's structure and ground state.", "The crystal's structure is within 0.1 Å of space group R-3m."]}, "run_times": {"this_property": ["r²SCAN+SOC single point with band energies (18 atoms, 48 k-points, with a search for the band edges over many further k-points): 98 s on 16 vCPUs (Intel Xeon)."]}}